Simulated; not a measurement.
{"formula": "AgRhS2", "space_group": "R-3m", "property": "large polarons", "method": {"name": "r²SCAN, by Fröhlich's model and Feynman's solution of it, from the band masses, the Born charges and the vibrations at Γ", "program": "dft", "known_error": "In our tests on six simple semiconductors and halides, the electrons' coupling lay within 20% of the value that follows from measurements in five (listed by Devreese, arXiv:cond-mat/0004497) and was half of it in CuCl (whose measured phonon we took from memory), and holes, edges of d or f bands and compounds of Pb, Bi or Po weren't tested."}, "notes": ["Masses are in electron masses, at the polar phonons' energy from each band edge, and α is the Fröhlich coupling. The model leaves out short-range forces, which can trap a carrier whatever its α.", "Here k is in the reciprocal vectors of the cell that is given.", "The remaining notes are on the crystal's structure and ground state.", "r²SCAN puts Cu's and Ag's filled d levels too high, so such a compound's gap is typically 0.6 to 1.1 eV too narrow, and can close."], "caution": "Some of these results are doubtful; see the notes after them.", "values": {"electron_frohlich_coupling": 0.017, "electron_polaron_binding_meV": 0.64, "electron_polaron_mass_m_e": 0.31, "hole_frohlich_coupling": 0.035, "hole_polaron_binding_meV": 1.3, "hole_polaron_mass_m_e": 1.2, "mean_longitudinal_polar_phonon_meV": 36}, "structure": {"cell": {"a": 3.534, "c": 21.439}, "sites": [["Ag", "3a", 0, 0, 0], ["Rh", "3b", 0, 0, 0.5], ["S", "6c", 0, 0, 0.1107]], "relaxed_in": "r²SCAN", "starting_structure": "a calculated one from the Open Quantum Materials Database"}, "ground_state": {"method": "r²SCAN", "program": "dft", "energy_above_hull_meV_per_atom": 0, "magnetic_order": "none"}, "notes_on_the_results": {"notes": ["ε∞ is 11.88 and ε₀ is 12.1, and 1/ε∞ − 1/ε₀, as a mean over directions, is 0.00160. The longitudinal polar modes that screen most lie between 24 and 45 meV.", "Electrons, at a point near k = (0, 0.3, 0.89): the conductivity mass is 0.31, and α uses ⟨√m⟩² = 0.31. Summed over the polar modes, α is 0.02, and with a mean phonon of 37 meV the length √(ħ/2mω) is 18.2 Å. The polaron is bound by 0.64 meV, and its mass is 0.31.", "Holes, at a point near k = (0.01, 0.15, 1.33): the conductivity mass is 1.2, and α uses ⟨√m⟩² = 1.4. Summed over the polar modes, α is 0.04, and with a mean phonon of 38 meV the length √(ħ/2mω) is 8.5 Å. The polaron is bound by 1.3 meV, and its mass is 1.2. With the band's anisotropy, the coupling adds to the polaron's mass, to first order, as α = 0.05 would in a round band. By direction and band, the masses run from about 0.48 to 8.8 or more, so one mass stands for them only roughly.", "Each band within 0.12 eV of an edge is calculated out to 0.4 Å⁻¹ from it, and interpolated smoothly between the calculated directions. The conductivity mass is from the carriers' mean squared speed in those bands, by Boltzmann's weights. Their kT is set to two fifths of the phonons' energy, so that a parabolic band's current would be carried at that energy.", "For the coupling and the range of masses, a band is taken as a parabola in each direction, which understates α and the polaron's mass where it flattens further out. Where it doesn't reach the phonons' energy, the parabola is fitted where it comes nearest to that, and is rough. In the coupling, a split-off band counts by its Boltzmann factor at 300 K, or is left out if it's over 0.04 eV away and flat in some direction. A polaron's mass is the conductivity mass times the factor that Feynman's whole solution gives for the ellipsoid that best fits its band.", "With so narrow a calculated gap, ε∞ and a light band's mass can be far off, and the polarons' values with them."]}, "run_times": {"this_property": ["r²SCAN DFPT Γ-point phonons, permittivity and Born charges with their ground state (4 atoms, 338 k-points, further k-points of its own for the field's response): 13 s on 16 vCPUs (Intel Xeon).", "r²SCAN single point with band energies, 5 runs (4 atoms, 196 k-points): from 7 s (bands at 1 k-point) to 18 s (bands at 197 k-points) on 4 vCPUs (Intel Xeon), summing to 58 s.", "r²SCAN single point with band energies (4 atoms, 196 k-points, bands at 393 k-points): 11 s on 4 vCPUs (Intel Xeon).", "Together these used 8.1 vCPU-minutes."]}}